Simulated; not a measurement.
{"formula": "KH2PO2", "space_group": "C2/c", "property": "band gap under pressure", "method": {"name": "r²SCAN, from cells of slightly less and more volume with the shape and atoms relaxed, at 0 K", "program": "dft", "known_error": "In our tests of r²SCAN on nine mostly stiff crystals without moments, the gap's dE/d ln V was on average 1.0 eV from the measured one and its dE/dP 7 meV per GPa, though a soft crystal's error per GPa can be many times that."}, "notes": ["The remaining notes are on the crystal's structure and ground state.", "The gap in r²SCAN is typically 20 to 30% too narrow, by our tests."], "values": {"gap_slope_with_pressure_meV_per_GPa": 81.0, "gap_slope_with_log_volume_eV": -1.34, "least_direct_gap_slope_with_log_volume_eV": -1.34, "hydrostatic_bulk_modulus_GPa": 16.5}, "structure": {"cell": {"a": 7.325, "b": 7.235, "c": 7.164, "beta": 117.08}, "sites": [["K", "4e", 0, 0.1428, 0.25], ["H", "8f", 0.1331, 0.4457, 0.9064], ["P", "4e", 0, 0.6781, 0.25], ["O", "8f", 0.1216, 0.2143, 0.6643]], "relaxed_in": "r²SCAN", "starting_structure": "a measured one from the Crystallography Open Database"}, "ground_state": {"method": "r²SCAN", "program": "dft", "energy_above_hull_meV_per_atom": 35, "band_gap_eV": 5.71, "magnetic_order": "none"}, "notes_on_the_results": {"notes": ["With 2% less and more volume (steps of 0.02 in ln V), and the shape and atoms relaxed, the pressure changes by +0.35 and −0.32 GPa, which is a bulk modulus of 16.5 GPa. Each 1% of volume changes a by 0.03%, b by 0.52% and c by 0.29%, and the angles too.", "The r²SCAN gap changes by +29 meV when squeezed and by −25 meV when stretched, so dE/d ln V is −1.34 eV and dE/dP is 81.0 meV per GPa.", "The gap stays direct, so the least direct gap has nearly the same slope."]}, "run_times": {"this_property": ["r²SCAN relaxation in a fixed cell, 9 runs (12 atoms, 243 k-points): from 8 s (4 steps) to 15 s (5 steps) on 16 vCPUs (AMD EPYC), summing to 96 s.", "r²SCAN single point with band energies, 3 runs (12 atoms, 75 k-points, bands at 43 k-points): 16 to 17 s each on 4 vCPUs (AMD EPYC), summing to 49 s.", "Together these used 29 vCPU-minutes."]}}